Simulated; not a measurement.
{"formula": "CsV2OS2", "space_group": "P4/mmm", "property": "surface energy and work function", "of": {"face": "(0 0 1)", "termination": "half a plane of Cs, with S at 2.21 Å beneath it as cut"}, "method": {"name": "r²SCAN on a slab", "program": "dft", "known_error": "In our r²SCAN tests on four faces of Fe and Ni, work functions were 0.25 to 1.0 eV too low, and Fe's mean surface energy matched measurement; other magnets' are untested."}, "notes": ["The slab was started in the crystal's magnetic order, and no other was tried at the face.", "The surface stress is rough: in our test on one face of a metal, it went from 0.8 to 1.9 N/m with the mesh and the thickness.", "The moments are sizes, for each element's outermost atoms, however deep those lie. Each is within a sphere whose radius is about 0.4 of its atom's shortest bond, so a change in that bond at the face changes the value by that alone.", "The cut leaves half of one plane on each side, and a face that ends in a whole plane can have very different values.", "The cut breaks 25.4 Cs–S (3.57 Å) and 6.4 Cs–O (3.79 Å) bonds per nm², for the two new faces together.", "The slab is bare and stoichiometric. A learned potential (PET-OMat) chose its cut and starting positions, from which r²SCAN relaxed it. A reconstruction may have been missed, and no other thickness was tried.", "The remaining notes are on the crystal's structure and ground state.", "Without a U, r²SCAN can turn an insulating sulfide or selenide with moments into a metal, as r²SCAN did GaV₄S₈ in our tests, though most such metals had no gap in HSE06 either.", "r²SCAN can give a metal moments that are too large, or that the real one lacks, and can choose the wrong order.", "r²SCAN's large moments on V made several metals' volumes over 5% too large in our tests."], "caution": "Some of these results are doubtful; see the notes after them.", "values": {"surface_energy_J_per_m2": 0.31, "work_function_eV": 0.76, "tensile_surface_stress_averaged_over_directions_N_per_m": 0.1, "outer_atoms_move_out_from_slab_middle_A": {"Cs": -0.39}, "moment_within_spheres_of_topmost_atoms_μB": {"V": 1.6}, "their_moment_within_spheres_in_the_crystal_μB": {"V": 1.61}}, "structure": {"cell": {"a": 3.968, "c": 7.579}, "sites": [["Cs", "1a", 0, 0, 0], ["V", "2e", 0, 0.5, 0.5], ["O", "1b", 0, 0, 0.5], ["S", "2h", 0.5, 0.5, 0.2911]], "relaxed_in": "r²SCAN", "starting_structure": "a calculated one from the Materials Project", "slab": {"atoms": 24, "thickness_A": 15.2, "surface_cell": {"a": 5.61, "b": 5.61, "gamma": 90.0}}}, "ground_state": {"method": "r²SCAN", "program": "dft", "energy_above_hull_meV_per_atom": 0, "magnetic_order": "antiferromagnetic"}, "notes_on_the_results": {"notes": ["The work function lies outside the usual range, so it may be wrong.", "A work function as low as this is doubtful, and the real one is probably higher.", "The atoms of so soft a crystal can stay where the learned potential left them, with forces under the limit, so the outer atoms' moves are unsure."]}, "run_times": {"this_property": ["The learned potential PET-OMat, first guess at the structure, which DFT may not use (12 atoms): 9 s on 4 vCPUs (Intel Xeon).", "The learned potential PET-OMat, screening and relaxations of candidate slabs, 3 runs (at most 96 atoms): from 68 s (1 face) to 3.8 min (12 faces) on 16 vCPUs, summing to 6.3 min.", "r²SCAN relaxation in a fixed cell, 4 runs (spin-polarised, cell with vacuum): from 26 s (24 atoms, 49 k-points, 4 steps) to 6.3 min (96 atoms, 10 k-points, 6 steps) on 16 vCPUs (AMD EPYC), summing to 11 min.", "r²SCAN single point, 7 runs (spin-polarised): from 32 s (24 atoms, 100 k-points, cell with vacuum) to 5.4 min (96 atoms, 21 k-points, cell with vacuum) on 16 vCPUs (AMD EPYC), summing to 12 min.", "Together these used 7.8 vCPU-hours.", "These runs were for 4 cuts of its faces together."]}}